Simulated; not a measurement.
{"formula": "Sr2LaCu9", "space_group": "R-3m", "property": "relaxed structure and formation energy", "method": {"name": "r²SCAN", "program": "dft", "known_error": "On alloys and other crystals with few anions or none in our tests, it missed measured formation enthalpies by 0.05 eV per atom and volumes by 1.5% on average. Its competing phases and elements may have used any of our builds. Put on one zero, their energies agreed within 0.13 meV per atom in nine of ten, but about one magnetic run in fifty ended in another state."}, "notes": ["A learned potential took the relaxation's first steps, and DFT finished it. No distortion of lower symmetry was looked for, except any that an order of spins or orbitals brings, so the crystal may be unstable against one.", "The hull is built from a list of measured and predicted phases of these elements, in the same method. Most of those were relaxed by a learned potential and then loosely by DFT, which in a few left the potential's cell as it was.", "In our tests the cohesive energies of 22 transition metals missed by 0.4 eV per atom on average, and a compound carries its elements' errors in proportion.", "The states at the Fermi level are averaged over about 0.1 eV.", "A label such as Cu1 counts that element's sites, in the structure's order.", "The formation energy is relative to fcc Sr (ferromagnetic in r²SCAN, unlike the real metal; the moments lower that metal by about 8 meV per Sr atom), double hcp La and fcc Cu."], "structure": {"cell": {"a": 5.296, "c": 25.542}, "sites": [["Sr", "6c", 0, 0, 0.1431], ["La", "3a", 0, 0, 0], ["Cu", "3b", 0, 0, 0.5], ["Cu", "6c", 0, 0, 0.3302], ["Cu", "18h", 0.1607, 0.8393, 0.4114]], "relaxed_in": "r²SCAN", "before_relaxation": {"source": "a calculated one from the Alexandria database", "space_group": "R-3m", "cell": {"a": 5.342, "c": 25.818}, "sites": [["Sr", "6c", 0, 0, 0.1428], ["La", "3a", 0, 0, 0], ["Cu", "3b", 0, 0, 0.5], ["Cu", "6c", 0, 0, 0.331], ["Cu", "18h", 0.1623, 0.8377, 0.4117]]}}, "values": {"formation_energy_eV_per_atom": -0.023, "energy_above_hull_meV_per_atom": 79, "cohesive_energy_eV_per_atom": 3.57, "band_gap_eV": 0.0, "states_at_fermi_level_per_eV_per_atom": 0.54, "unenhanced_sommerfeld_coefficient_mJ_per_K2_per_mol_of_atoms": 1.28, "density_g_per_cm3": 7.12, "volume_Å3_per_atom": 17.23, "magnetic_order": "none", "dimensions_of_bonding": 3, "is_polar": false, "nearest_neighbours_Å": {"Cu–Cu": 2.48, "La–Cu": 3.06, "Sr–Cu": 3.12}, "neighbours": {"Sr": "12 Cu (3 at 3.12, 6 at 3.13 and 3 at 3.27 Å), 3 Sr at 3.29 Å and 1 La at 3.66 Å", "La": "18 Cu (6 at 3.06 and 12 at 3.31 Å) and 2 Sr at 3.66 Å", "Cu1": "6 Cu at 2.70 Å and 6 Sr at 3.12 Å [icosahedron]", "Cu2": "9 Cu (3 at 2.48, 3 at 2.54 and 3 at 3.06 Å) and 3 La at 3.06 Å", "Cu3": "7 Cu at 2.48 to 2.74 Å, 3 Sr (2 at 3.13 and 1 at 3.27 Å) and 2 La at 3.31 Å [icosahedron]"}, "lowest_mixture_of_other_formulas": [{"formula": "LaCu5", "space_group": "P6/mmm", "share_of_atoms": 0.5, "formation_energy_eV_per_atom": -0.137, "structure_is_from": "the Materials Project"}, {"formula": "SrCu3", "space_group": "R-3m", "share_of_atoms": 0.333, "formation_energy_eV_per_atom": -0.062, "structure_is_from": "OQMD"}, {"formula": "SrCu", "space_group": "P6_3/mmc", "share_of_atoms": 0.167, "formation_energy_eV_per_atom": -0.076, "structure_is_from": "the Materials Project"}], "energy_above_that_mixture_meV_per_atom": 79}, "notes_on_the_results": {"notes": ["Another structure of this formula, one built by analogy with a form of LaMg₂Cu₉, in space group P6_3/mmc, lies 11 meV per atom above the crystal.", "No lower state came from starting with parallel spins."]}, "run_times": {"relaxation_and_ground_state": ["The learned potential PET-MAD, first guess at the structure, which DFT may not use (12 atoms): 12 s on 4 vCPUs (AMD EPYC).", "r²SCAN single point, 5 runs (12 atoms): from 7 s (196 k-points, light settings) to 35 s (500 k-points) on 4 vCPUs, summing to 94 s.", "r²SCAN relaxation (12 atoms, 196 k-points, 6 steps): 11 s on 16 vCPUs (Intel Xeon).", "r²SCAN single point with band energies (12 atoms, 256 k-points, bands at 150 k-points): 23 s on 16 vCPUs (Intel Xeon).", "Together these used 16 vCPU-minutes."]}}